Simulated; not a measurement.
{"formula": "V2CrRh", "space_group": "P4/mmm", "property": "magnetic ordering temperature, exchange couplings and magnons", "method": {"name": "r²SCAN linear response, with a classical Monte Carlo", "program": "The DFT code and UppASD 6.0.2"}, "notes": ["The spins are turned slightly, with all the electrons free to relax, and the energy is mapped on E = −Σ J e·e over pairs of unit vectors, so a positive J favours parallel spins.", "In a ferrimagnet the Curie–Weiss temperature describes only the susceptibility far above the transition, and says little about the transition itself.", "The Curie–Weiss temperature is much rougher than an ordering temperature, and can have the wrong sign where couplings compete.", "A coupling's neighbours are the number of such pairs that an atom of its first site has, on average.", "The remaining notes are on the crystal's structure and ground state.", "r²SCAN puts the magnetic metals Cr, Fe and Co too low in energy beside many of their compounds, so one that has been made can seem unstable, most of all where that element is among its competing phases.", "r²SCAN can give a metal moments that are too large, or that the real one lacks, and can choose the wrong order."], "values": {"curie_temperature_K": 1650, "mean_field_temperature_K": 2350, "curie_weiss_temperature_K": -3410, "model_keeps_the_order": true, "magnon_bandwidth_meV": 830, "spin_wave_stiffness_meV_Å2": 4180, "exchange_stiffness_pJ_per_m": 34, "mean_spins_with_what_they_induce_μB": {"V": 1.6, "Cr": 2.11}, "chief_couplings": [{"pair": "V–Cr", "distance_Å": 2.6, "neighbours": 4, "spins": "opposed", "J_meV": -112.8}, {"pair": "V–Cr", "distance_Å": 4.93, "neighbours": 4, "spins": "opposed", "J_meV": -4.3}, {"pair": "V–Cr", "distance_Å": 4.99, "neighbours": 8, "spins": "opposed", "J_meV": -5.2}, {"pair": "V–V", "distance_Å": 2.96, "neighbours": 2, "spins": "parallel", "J_meV": 5.3}, {"pair": "V–V", "distance_Å": 3.02, "neighbours": 4, "spins": "parallel", "J_meV": 3.2}, {"pair": "V–V", "distance_Å": 4.23, "neighbours": 8, "spins": "parallel", "J_meV": -3.3}, {"pair": "V–V", "distance_Å": 4.27, "neighbours": 2, "spins": "parallel", "J_meV": -10.0}, {"pair": "V–V", "distance_Å": 4.27, "neighbours": 2, "spins": "parallel", "J_meV": -2.7}, {"pair": "Cr–Cr", "distance_Å": 2.96, "neighbours": 2, "spins": "parallel", "J_meV": -43.4}, {"pair": "Cr–Cr", "distance_Å": 4.27, "neighbours": 4, "spins": "parallel", "J_meV": -18.0}]}, "structure": {"cell": {"a": 4.266, "c": 2.96}, "sites": [["V", "2e", 0, 0.5, 0.5], ["Cr", "1a", 0, 0, 0], ["Rh", "1c", 0.5, 0.5, 0]], "relaxed_in": "r²SCAN", "starting_structure": "a calculated one from the Alexandria database"}, "ground_state": {"method": "r²SCAN", "program": "dft", "energy_above_hull_meV_per_atom": 72, "magnetic_order": "ferrimagnetic"}, "notes_on_the_results": {"notes": ["In this calculation it is a metal. The moment on Rh (0.12 μB) counts as induced, and not as a spin. Induced moments are by Hirshfeld's partitioning.", "All of one atom's couplings add up to: V +462, Cr +837 meV. In such a sum each counts as positive where it favours this order. The model fades them out between 12 and 24 Å, and each sum is of the faded ones, though the chief couplings are given whole. In the model, parallel spins lie 704 meV per spin above this order, with the structure held.", "In the model this order is stable against every small turn, so no spiral, canting or other order lies lower.", "The magnons are from linear spin-wave theory without anisotropy. Their stiffness is the geometric mean of three principal values that run from 3500 to 4600 meV Å². The higher magnons would be broadened by the electrons' spin flips.", "The response is on a k-mesh of 1,728 points, with a smearing of 0.1 eV.", "A metal's distant couplings converge slowly. In our test on 142 metals of up to 16 atoms, by the force theorem, a k-mesh 1.5 times as fine, with the couplings faded out by 36 Å, changed the mean-field temperature by a median 1%. It changed those stiffnesses and magnon speeds that we would give as values by a median 3%, and one in ten by over 14%, and it reversed the order's stability against small turns in 9 of the metals."]}, "run_times": {"this_property": ["r²SCAN single point (4 atoms, 300 k-points, spin-polarised, light settings): 6 s on 4 vCPUs (Intel Xeon).", "r²SCAN single point with exchange couplings (4 atoms, 1,728 k-points, spin-polarised): 11 min on 4 vCPUs (Intel Xeon).", "UppASD, classical Heisenberg Monte Carlo temperature scan with the model's ground state and spin waves (3 spins and 4,860 couplings per cell, supercells of some thousands of spins): 12 min on 4 vCPUs (AMD EPYC).", "Together these used 91 vCPU-minutes."]}}